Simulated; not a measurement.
{"formula": "Rh6Ga5Sn", "space_group": "Cmmm", "property": "orbital make-up of the electronic states", "method": {"name": "r²SCAN, with Löwdin's projections of the states", "program": "our DFT code", "known_error": "In our tests on 61 crystals, our DFT code and VASP agreed within 0.05 eV on a centre and 1 point on a share nine times in ten, but another choice of orbitals often changes a share by 10 to 60% of itself, and typically moves a centre by 0.1 eV, or by 0.3 for an early metal's d and 0.7 for a metal's p."}, "notes": ["Our DFT code projects the states on free atoms' orbitals, made orthogonal by Löwdin's method, and our own script averages over energy, so counts and shares are approximate.", "A shell's centre is the mean energy of the middle 80% of its filled states, over all its element's atoms, and its marks are the means around their 10% and 90% points. Its count includes its share of the bonds, so a formally empty shell has one too.", "Energies are from the Fermi level, and states are counted down to −12 eV, or −17 for Ga 4s, Ga 4p, Sn 5s and Sn 5p. A shell may have gaps between its marks, so its centre is a mean and needn't be a level. Weight in a distant band can pull a mark far out, and the centre too.", "Densities of states are of both spins, and are converged to about 5%, except beside narrow peaks and in dips. Those at the Fermi level are averaged over about 0.1 eV, so beside a steep edge they take in its tail.", "The rest of the states lies in shells that aren't named, such as most elements' outer s, or in no orbital, as between the atoms. Most metals' empty p shells aren't projected on, so their neighbours' counts and shares take in part of that weight.", "These states are calculated without spin–orbit coupling, which would split Sn 5p."], "structure": {"cell": {"a": 4.16, "b": 12.532, "c": 6.508}, "sites": [["Rh", "4k", 0, 0, 0.2375], ["Rh", "8n", 0, 0.3315, 0.2426], ["Ga", "2b", 0.5, 0, 0], ["Ga", "4i", 0, 0.1665, 0], ["Ga", "4j", 0, 0.1715, 0.5], ["Sn", "2c", 0.5, 0, 0.5]], "relaxed_in": "r²SCAN", "starting_structure": "a calculated one from the Alexandria database"}, "values": {"filled_shells": {"Rh 4d": {"electrons_per_atom": 8.4, "centre_eV": -2.98, "lower_mark_eV": -5.5, "upper_mark_eV": -1.3}, "Ga 4s": {"electrons_per_atom": 1.0, "centre_eV": -7.99, "lower_mark_eV": -10.2, "upper_mark_eV": -4.2}, "Ga 4p": {"electrons_per_atom": 2.0, "centre_eV": -4.71, "lower_mark_eV": -8.8, "upper_mark_eV": -1.6}, "Sn 5s": {"electrons_per_atom": 1.1, "centre_eV": -9.18, "lower_mark_eV": -11.2, "upper_mark_eV": -4.7}, "Sn 5p": {"electrons_per_atom": 2.4, "centre_eV": -4.98, "lower_mark_eV": -8.5, "upper_mark_eV": -1.7}}, "states_at_the_fermi_level_per_eV_per_atom": 0.31, "mean_states_per_eV_per_atom_in_ranges_from_the_fermi_level": {"−1.5 to 0 eV": 0.41, "−0.3 to 0 eV": 0.32, "0 to 0.3 eV": 0.33, "0 to 1.5 eV": 0.42}, "shares_at_the_fermi_level_percent": {"Rh 4d": 60, "Ga 4p": 18, "Ga 4s": 9, "Sn 5p": 5, "Sn 5s": 2, "the rest": 6}, "states_at_the_fermi_level_per_eV_per_atom_of_its_element": {"Rh 4d": 0.38, "Ga 4s": 0.067, "Ga 4p": 0.14, "Sn 5s": 0.075, "Sn 5p": 0.17}}, "ground_state": {"method": "r²SCAN", "program": "our DFT code", "energy_above_hull_meV_per_atom": 57, "magnetic_order": "none"}, "notes_on_the_results": {"notes": ["Within 1.5 eV of the Fermi level the density of states, per eV and atom and averaged over about 0.1 eV, is highest (1.05) at the lower end of that range. Within 1.5 eV of the Fermi level it is lowest (0.28) at −0.85 eV."]}, "run_times": {"this_property": ["Our DFT code, r²SCAN single point with density of states (12 atoms, 486 k-points, 2,890-point k-mesh for the density of states): 57 s on 16 vCPUs (AMD EPYC)."]}}